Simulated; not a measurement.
{"formula": "SrHfTe3", "space_group": "C2/m", "property": "effective masses", "method": {"name": "r²SCAN+rVV10 without spin–orbit coupling or phonons, as the bare bands' conductivity masses, averaged over each edge's carriers at 300 K", "program": "The DFT code and BoltzTraP2 26.3.1", "known_error": "In our tests against HSE06 with spin–orbit coupling, r²SCAN's mean masses were 8% off for the electrons of 12 semiconductors and 13% off for the holes of nine, which were mostly too light."}, "notes": ["A carrier's mass is the harmonic mean over directions.", "The distance to the next band is the least at one k-point, among the states within 0.1 eV of the edge.", "Spin–orbit coupling on its heavy atoms can change the masses markedly.", "Coordinates of k are in the reciprocal axes of the conventional cell.", "The remaining notes are on the crystal's structure and ground state.", "Without spin–orbit coupling, a narrow gap in r²SCAN+rVV10 of a compound of Sb, Te, Hg or Tl can be too wide as well as too narrow.", "With spin–orbit coupling a gap in r²SCAN+rVV10 is usually too narrow, so it needn't be nearer the real one than the gap without."], "caution": "The crystal's structure or ground state is in some doubt; see the notes after the results.", "structure": {"cell": {"a": 7.534, "b": 12.743, "c": 8.12, "beta": 111.05}, "sites": [["Sr", "2a", 0, 0, 0], ["Sr", "2d", 0, 0.5, 0.5], ["Hf", "4g", 0, 0.3341, 0], ["Te", "4i", 0.2754, 0, 0.7741], ["Te", "8j", 0.2232, 0.3124, 0.7745]], "relaxed_in": "r²SCAN+rVV10", "starting_structure": "a calculated one from the Alexandria database"}, "values": {"electron_mass_mₑ": 0.56, "electron_masses_by_direction_mₑ": {"along b": 0.44, "at 11° from [101]": 0.45, "at 6° from [10−1]": 1.2}, "electron_density_of_states_mass_mₑ": 0.67, "effective_density_of_conduction_states_at_300_K_per_cm3": 1.4e+19, "conduction_bottom_at": "zone-boundary point k = (0, 1, 0)", "distance_to_the_next_conduction_band_eV": 0.31, "hole_mass_mₑ": 0.43, "hole_masses_by_direction_mₑ": {"along b": 0.26, "along a": 0.39, "normal to the ab plane": 1.8}, "hole_density_of_states_mass_mₑ": 0.6, "effective_density_of_valence_states_at_300_K_per_cm3": 1.2e+19, "valence_top_at": "Γ", "distance_to_the_next_valence_band_eV": 0.0}, "ground_state": {"method": "r²SCAN+rVV10", "program": "dft", "energy_above_hull_meV_per_atom": 97, "magnetic_order": "none"}, "notes_on_the_results": {"notes": ["The remaining notes are on the crystal's structure and ground state.", "Another structure of this formula, one built by analogy with a form of SrHfS₃, in space group Pnma, lies 22 meV per atom below the crystal."]}, "run_times": {"this_property": ["r²SCAN+rVV10 single point with band energies, 6 runs (10 atoms, 3×3×3 k-mesh): from 8 s (bands at 55 k-points) to 41 s (bands at 320 k-points) on 16 vCPUs, summing to 2.5 min.", "BoltzTraP2, band interpolation and Boltzmann transport (10 atoms, 5 bands, 743 irreducible k-points): 27 s on 4 vCPUs (AMD EPYC).", "Together these used 42 vCPU-minutes."]}}